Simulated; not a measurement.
{"material": "amorphous Y₀.₉Ca₀.₁O₁.₄₅ on GaN", "family": "amorphous insulators on GaN and silicon carbide", "design": {"channel": "GaN", "host": "Y", "guest": "Ca", "share": 0.1, "nitrogen": 0}, "what": "band alignment of amorphous Y₀.₉Ca₀.₁O₁.₄₅ on GaN(0001)", "method": "The line-up is the mean of 10 stacks in r²SCAN, and the insulator's edges are the median of 6 vibrating cells in dielectric-dependent PBE0. All were quenched with the learned potential PET-MAD. The channel's edges are HSE06's, with spin–orbit coupling. The code is our DFT code, but for the channel's lattice and spin–orbit shift and the permittivity, which are VASP's. The interfaces are abrupt, with no interlayer. A stack has a gap if r²SCAN gives it over 0.3 eV at its one k-point. The others are averaged in, and the barriers are unsound if they are the majority. The optical permittivity is from r²SCAN in VASP.", "check_against_measurements": {"summary": "Barriers for holes were compared with 18 photoemission values from three groups, mostly of simple oxides on GaN. A change of insulator within one group's values was 0.63 eV off, against 1.03 eV for predicting no change, but among the metal oxides alone it was hardly better than predicting no change. Barriers for electrons failed the same check (1.6 eV off, no better than no change), and oxynitrides, the interface's own dipole and the other properties are unchecked.", "properties": {"barrier for holes": {"bar": "missed, with an error in a change of 0.63 eV, where 0.5 was allowed and predicting no change gives 1.03", "least_change_taken_as_resolved": "0.65 eV"}}, "failed": {"barrier for electrons": "an error in a change of 1.63 eV, against a bar of 0.50 and 1.60 for predicting no change"}}, "known_limit": "Against 12 measured cases on GaN and SiC, ten of this method's conduction edges were within about 0.8 eV, as often high as low. MgO's was about 3 eV too low, and that of an oxide of Al and Ti 1.5 eV too high. So a change in the barrier for electrons between insulators was no better than predicting none.", "caveats": ["By our own rule, a cell is partly crystallised if its cations' strongest Bragg peak is over half a perfect crystal's. Glassy ones have 0.15 to 0.4 of it, and some lie between.", "The hybrid's gaps of these glasses can miss those of real films by about 2 eV either way. Silica's is 9.9 eV against a measured 8.9 (Afanas'ev and Stesmans, 2000), and MgO's barriers on GaN are 2.3 eV for holes and 0.1 for electrons, against a measured 1.2 and 2.8 (Supardan and colleagues, 2019)."], "percent_of_stacks_with_a_gap": 100.0, "channel_gap_ev": 3.154, "values": {"electron_barrier_ev": 1.35, "hole_barrier_ev": 0.98, "insulator_gap_ev": 5.484, "density_g_cm3": 4.657, "optical_permittivity": 3.664}, "standard_errors_of_sampling": {"electron_barrier_ev": 0.184, "hole_barrier_ev": 0.162, "insulator_gap_ev": 0.103, "density_g_cm3": 0.054, "optical_permittivity": 0.028}, "partly_crystallised_but_counted_with_the_rest": {"stacks": "0 of 10", "cells_of_the_glass": "2 of 6"}, "definitions": "The barrier for holes is the channel's valence edge less the insulator's, and that for electrons is the insulator's conduction edge less the channel's. By our own rule, the glass's valence edge passes over one filled level for every 20 anions, which in oxides usually puts it 0.2 to 0.7 eV under the highest, and with nitrogen can put it further. Its conduction edge passes over up to as many empty levels that are spread over fewer than ten atoms.", "run_times": ["r²SCAN and HSE06 on the channel's crystal in our DFT code (4 atoms): 11 s on 16 vCPUs (Intel Xeon).", "melt, quench and vibrations of the glass with PET-MAD, 6 runs (98 atoms): 1,443 to 2,080 s each on 4 vCPUs (AMD EPYC).", "r²SCAN relaxation of the glass in our DFT code, 6 runs (98 atoms): 178 to 761 s each on 16 vCPUs (Intel Xeon).", "levels of the glass in our DFT code, once with HSE06 and twice with dielectric-dependent PBE0, 6 runs (98 atoms): 370 to 592 s each on 16 vCPUs (Intel Xeon).", "melt and quench of the insulator on the channel with PET-MAD, 10 runs (280 atoms): 638 to 1,789 s each on 16 vCPUs (AMD EPYC, Intel Xeon).", "r²SCAN relaxation of the stack in our DFT code, 10 runs (370 atoms): 399 to 943 s each on 16 vCPUs (Intel Xeon)."]}